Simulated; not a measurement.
{"formula": "C5H4MgN2O5", "space_group": "P2_1", "property": "Bader charges", "method": {"name": "r²SCAN+rVV10, with Bader's analysis of the density", "program": "our DFT code", "known_error": "In our tests on over 100 crystals, our DFT code's and VASP's mean charges of an element differed by 0.01 e in the median, and by about 0.3 e at most, in perchlorates, where our DFT code's match a calculation with all the electrons."}, "notes": ["Sites are numbered by element in the order of the structure's list, and are given only where an element's atoms differ by 0.05 e or more.", "A Bader charge is not an oxidation state: in a salt it's usually smaller, and in an alloy it also counts how the atoms share the space.", "Our own script averages the atoms' charges, and gives any maximum of the density on a bond between two like atoms of a non-metal or metalloid to those atoms.", "The remaining notes are on the crystal's structure and ground state.", "The gap in r²SCAN+rVV10 is typically 20 to 30% too narrow, by our tests."], "structure": {"cell": {"a": 7.001, "b": 7.41, "c": 7.285, "beta": 118.68}, "sites": [["Mg", "2a", 0.21, 0.0005, 0.3425], ["C", "2a", 0.0596, 0.6748, 0.058], ["C", "2a", 0.1274, 0.2858, 0.6001], ["C", "2a", 0.1581, 0.1817, 0.9588], ["C", "2a", 0.2343, 0.2272, 0.8213], ["C", "2a", 0.5046, 0.1403, 0.1237], ["O", "2a", 0.0423, 0.8784, 0.4714], ["O", "2a", 0.0755, 0.5901, 0.9172], ["O", "2a", 0.2218, 0.2389, 0.4959], ["O", "2a", 0.2211, 0.7524, 0.2102], ["O", "2a", 0.4805, 0.4618, 0.4262], ["N", "2a", 0.3282, 0.1251, 0.1444], ["N", "2a", 0.454, 0.1976, 0.9305], ["H", "2a", 0.3299, 0.6165, 0.7572], ["H", "2a", 0.3782, 0.3796, 0.4396], ["H", "2a", 0.3976, 0.5701, 0.3582], ["H", "2a", 0.4363, 0.7191, 0.1228]], "relaxed_in": "r²SCAN+rVV10", "starting_structure": "a measured one from the Crystallography Open Database"}, "values": {"mean_charges_e": {"Mg": 1.78, "C": 1.11, "O": -1.32, "N": -1.34, "H": 0.49}, "charges_of_unlike_sites_e": {"C1": 1.73, "C2": 1.79, "C3": 0.47, "C4": 0.44, "C5": 1.13, "H1": 0.15, "H2": 0.64, "H3": 0.63, "H4": 0.53}, "mean_basin_volumes_Å3": {"Mg": 4.7, "C": 7.2, "O": 16.6, "N": 14.0, "H": 2.9}}, "ground_state": {"method": "r²SCAN+rVV10", "program": "our DFT code", "energy_above_hull_meV_per_atom": 123, "magnetic_order": "none"}, "run_times": {"this_property": ["Our DFT code, r²SCAN+rVV10 single point with Bader charges (34 atoms, 120 k-points): 22 s on 16 vCPUs (AMD EPYC)."]}}